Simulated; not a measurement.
{"step": "CH3C(C)CH3* → CH3C(C)CH2* + H*", "face": "TaSi₂(10-12)", "about": "Part of a network of reactions for the thermal atomic layer deposition of TaSi2 on itself. The slab was cut from the crystal at rev-vdW-DF2's lattice (a = 4.800, c = 6.586 Å), and is 7.6 Å thick, with its lowest 52% of atoms held and Si outermost. In rev-vdW-DF2 it had the lowest surface energy of 24 endings of 6 low-index faces that aren't polar, each in its smallest cell, at chemical potentials midway between those of the film's equilibria with its two neighbouring solids. In rev-vdW-DF2's tests of this slab with Cl, CO and an adatom, a finer k-mesh than the energies' moved an energy of adsorption by up to 0.009 eV (0.6%), a wider cell (where the site was the same) by 0.01 eV (0.7%), and more held layers by 0.06 eV (3.8%), where the percentages are of those energies' mean size.", "method": "Plane-wave PAW DFT in our DFT code. rev-vdW-DF2 made the structures and vibrations, from starts that learned potentials proposed, and r²SCAN+rVV10, optB88-vdW and RPBE are single points on those structures. optB88-vdW is close kin to rev-vdW-DF2, so their agreement shows little, and RPBE has no dispersion, so it binds large fragments too weakly. A star marks what is adsorbed. Each fragment is alone in its cell on a clean face, where a film that grows is crowded and rough. Energies are electronic, with no zero-point energy unless they say so. The slab is Ta27Si60, with its lowest 45 atoms held, in a cell of 1.53 nm² by 25 Å, with a dipole correction. Its k-mesh is 2×2 shifted for structures and 3×3 shifted for energies, which are extrapolated from a Gaussian smearing of 0.2 eV. Each energy had a search for lower electronic states. rev-vdW-DF2's also tested for a magnet, and the other methods have spin only where it found one. Wavenumbers are with the slab held still, so by the reduced mass the stretch of a bond to one of its atoms is too low, by up to about half where that atom is much the lighter. Reactants and products are each at their lowest found, and apart, from runs that aren't among those timed here. Atoms count as bonded within 1.22 times the sum of their covalent radii plus 0.1 Å, and hollows of different stacking aren't told apart.", "search": "The learned potential PET-MAD began 18 scans and 40 guesses with the bonds half made, and refined the lowest, which it also tried at 24 other places. Another learned potential climbed from 32 copies of the lowest tops. DFT tried 3 of the lowest paths, and a lower one may exist. Moves between sites and conformers are taken to be faster than the step. One calculator jumped between all these structures, which is the likely cause of any warning on its trajectory's energy.", "known_errors": ["Against 15 barriers of small molecules on Ru, Rh, Ir and NiAl, derived from measurements (three are those of functionals that match molecular beams, one of them RPBE), the mean absolute error was 0.41 eV (46% of the mean size) in rev-vdW-DF2, 0.50 (55%) in r²SCAN+rVV10, 0.35 (39%) in optB88-vdW and 0.16 (18%) in RPBE. On average rev-vdW-DF2 put the 7 from the gas 0.56 eV (77%) too low, the 5 splittings on the surface 0.29 eV (31%) too low and the 3 recombinations 0.28 eV (22%) too high. In rev-vdW-DF2, 29 differences between them of over 0.2 eV (0.87 on average) were 58% off, and 86% had the right sign. So rev-vdW-DF2 missed our pass mark (0.2 eV and 25%, with differences under 50% off and 85% right in sign). RPBE met it. Trends between faces are barely tested. No measured case had a halogen, a precursor or a large ligand, or was on Mo or a silicide.", "A random 162 steps were searched again on PET-MAD alone, about three times as hard and from another seed. In rev-vdW-DF2 its top was over 0.1 eV lower (about 14% of a typical barrier) in 24, and that much higher in 11. Only 10 of the lower ones were converged saddles that lead to the products, and those were at most 0.5 eV lower.", "As a test of the program alone, VASP made r²SCAN+rVV10 single points on the same structures for 1099 steps of smaller fragments without spin. Its barriers differed from our DFT code's by a mean 0.004 eV (0.6% of their mean size), and by at most 0.03."], "outcome": "The top is a saddle that was converged on DFT's forces, with a negative curvature along its mode. DFT relaxations from its two sides gave the structures before and after it. Those could stop at 0.05 eV/Å, so either may be a shelf and no true minimum.", "top_above_the_reactants_eV": {"rev-vdW-DF2": 0.82, "r²SCAN+rVV10": 0.78, "optB88-vdW": 0.83, "RPBE": 0.84, "range": "0.06 eV, 7% of their mean size (0.05 eV without RPBE)"}, "reaction_energy_eV": {"rev-vdW-DF2": -0.24, "r²SCAN+rVV10": -0.38, "optB88-vdW": -0.16, "RPBE": 0.04, "range": "0.42 eV, 205% of their mean size (0.22 eV without RPBE)", "signs": "differ, but only by RPBE's"}, "rates": {"about": "By transition-state theory, at kT/h over the highest in free energy of the top and the two sides, with no tunnelling, diffusion or count of equivalent paths. Where two fragments meet, a constant is per site, and is to be multiplied by both coverages. The adsorbate's atoms vibrate harmonically on a rigid slab, with imaginary modes and those under 50 cm⁻¹ raised to that, which understates the entropy of what is loosely bound.", "°C": [200, 300, 400], "forward": {"rev-vdW-DF2_zero_point_change_to_the_top_eV": -0.18, "rev-vdW-DF2_prefactor_over_the_top_at_300_°C_per_s": "2.6e+13", "log10_rate_constant_per_s": {"rev-vdW-DF2": [6.5, 7.8, 8.7], "r²SCAN+rVV10": [6.9, 8.1, 8.9], "optB88-vdW": [6.4, 7.7, 8.6], "RPBE": [6.3, 7.6, 8.5], "range": [0.6, 0.5, 0.4], "range_without_RPBE": [0.5, 0.4, 0.3]}}, "backward": {"rev-vdW-DF2_zero_point_change_to_the_top_eV": -0.04, "rev-vdW-DF2_prefactor_over_the_top_at_300_°C_per_s": "4.8e+13", "log10_rate_constant_per_s": {"rev-vdW-DF2": [2.8, 4.8, 6.2], "r²SCAN+rVV10": [1.7, 3.9, 5.4], "optB88-vdW": [3.5, 5.4, 6.7], "RPBE": [5.5, 7.0, 8.1], "range": [3.8, 3.1, 2.7], "range_without_RPBE": [1.8, 1.5, 1.3]}}}, "in_rev-vdW-DF2": {"apart": {"CH3C(C)CH3*": "C to 2 Si and 1 Ta; C to 1 Si", "CH3C(C)CH2*": "C to 1 Si and 2 Ta; C to 1 Ta; C to 1 Si and 1 Ta", "H*": "H to 1 Si and 1 Ta"}, "along_the_path": {"before": {"eV_against_the_top_on_the_structures_mesh": -0.69, "parting_C3–H5_Å": 1.11, "bonded": "C to 2 Si and 1 Ta"}, "top": {"eV_against_the_top_on_the_structures_mesh": 0.0, "parting_C3–H5_Å": 1.68, "bonded": "C to 2 Si and 1 Ta; H to 1 Si"}, "after": {"eV_against_the_top_on_the_structures_mesh": -0.36, "parting_C3–H5_Å": 2.97, "bonded": "C to 2 Si and 1 Ta; H to 1 Si and 1 Ta"}}, "at_the_top": {"bonds_to_the_slab_Å": {"C1–Si(s)": [1.86, 1.92], "C1–Ta(s)": [2.38], "H5–Si(s)": [1.65]}, "own_bonds_Å": {"C1–C2": 1.45, "C2–C3": 1.39, "C2–C7": 1.5}, "bader_charge_e": -1.89, "bader_charges_e": {"C1": -1.61, "C2": 0.04, "C3": -0.08, "C7": 0.01}, "work_function_eV": {"clean": 4.94, "with_it": 4.6}, "d_band_centre_of_the_bonded_atoms_when_clean_eV": 0.57, "largest_move_of_a_slab_atom_Å": 0.43, "wavenumbers_cm-1": "778i 52 110 131 206 266 293 353 486 507 696 698 730 875 960 987 991 1026 1145 1274 1339 1361 1410 1425 1499 2861 2962 3021 3026 3107", "structure_Å": "C1 0.00 0.00 0.36; C2 0.60 -0.41 1.61; C3 1.77 0.16 2.08; H4 2.20 -0.17 3.03; H5 2.92 -0.41 1.01; H6 2.05 1.17 1.77; C7 0.03 -1.57 2.38; H8 0.42 -2.53 1.98; H9 0.29 -1.52 3.44; H10 -1.07 -1.63 2.29; Ta(s) -0.14 -1.36 -1.59; Si(s) 0.75 1.35 -0.68; Si(s) -1.89 -0.07 0.07; Si(s) 3.74 -0.04 -0.38"}}, "doubts": ["Some of these results are doubtful; see the notes after them."], "notes_on_the_results": {"doubts": ["CH3C(C)CH2* moves an atom of the slab by 0.88 Å, so it doesn't simply lie on the face as that was cut."]}, "run_times": ["a search for a fragment's poses with the learned potential PET-MAD (97 atoms): 767 s on 16 vCPUs (Intel Xeon).", "a search for a step's saddles with the learned potential PET-MAD (97 atoms): 1,019 s on 16 vCPUs (AMD EPYC).", "rev-vdW-DF2 search for a saddle and its ends in our DFT code, with the learned potential PET-MAD choosing the steps (97 atoms): 993 s on 16 vCPUs (AMD EPYC).", "rev-vdW-DF2 relaxation of a slab in our DFT code (87 atoms): 36 s on 16 vCPUs (AMD EPYC).", "rev-vdW-DF2 single point on a slab in our DFT code, with a search for lower electronic states, 3 runs (87 to 97 atoms): 24 to 793 s each on 16 vCPUs (AMD EPYC, Intel Xeon).", "r²SCAN+rVV10 single point on a slab in our DFT code, with a search for lower electronic states, 2 runs (87 to 97 atoms): 135 to 536 s each on 16 vCPUs (AMD EPYC, Intel Xeon).", "optB88-vdW single point on a slab in our DFT code, with a search for lower electronic states, 2 runs (87 to 97 atoms): 43 to 63 s each on 16 vCPUs (AMD EPYC).", "RPBE single point on a slab in our DFT code, with a search for lower electronic states, 2 runs (87 to 97 atoms): 48 to 367 s each on 16 vCPUs (AMD EPYC, Intel Xeon).", "searches for saddles and their ends with a learned potential, and not DFT (97 atoms): 7 s on one shared H100.", "rev-vdW-DF2 force constants of an adsorbate by finite differences in our DFT code, 2 runs (97 atoms): 596 to 626 s each on 16 vCPUs (AMD EPYC)."]}